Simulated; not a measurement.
{"what": "One O atom of 5 eV hits bare amorphous InGaZnO₄, along the normal, as an ion from a plasma would", "aimed_at": "a point 0.1 Å from the highest In atom", "series": "Other records change one of the energy, the projectile, the angle, the aim and the surface.", "method": "Born–Oppenheimer dynamics on r²SCAN forces from plane-wave PAW DFT in VASP, at a cutoff of 400 eV, with the PAW files O_GW_new, Zn_GW, In_d_GW, Ga_d_GW and H_GW, the Γ point, Gaussian smearing of 0.08 eV and no dipole correction. Our script moved the atoms by velocity Verlet, with a varying time step. The slab was relaxed in r²SCAN, to forces of 0.04 eV/Å, and starts at rest, with no thermal or zero-point motion. The O arrives as a neutral atom with 5 eV far from the surface, and stands for an ion that has been neutralised on its way in. It starts spin-polarised, and the total spin is free to change. A lower spin is tried as it nears an atom, and is taken once it's the lower state, with the difference going into the projectile's motion. The atoms at the slab's back are on weak springs, with friction and a mass of at least 16 daltons, so that they take up the shock as a deep solid would. Atoms over 6.1 Å to the side of the first contact have a weaker friction, which takes up what would have spread sideways, unless the projectile has touched them or they're off their sites. Spin-polarised states are tried as atoms come loose. They're also tried every 70 steps while a bond is broken. From 50 fs on, up to 32 more trials come every four steps while a recoil of B, C, N, O, S, Se, Mo or W that has been torn from its bonds has no moment, or has come back with a high spin (when a lower one is tried), and up to 20 of them every ten steps while a bond is broken and there's no spin. A torn recoil counts as loose. If a trial's state is lower, and the atom or group that gains the moment is loose, that gets the difference back as motion, having been pulled back by too high a state. Otherwise the difference is lost. Whatever comes clear of the slab is taken out of the cell, and its energy is corrected for the rest of its way by calculating it and the slab apart. The run ends 60 fs after the last atom had 1 eV or was on its way out, or at a limit of time or steps. It goes on for up to 510 fs after the hardest collision while a halogen, or a projectile heavier than He, is driven in and most of the energy is potential, since it may then rebound. If a bond has changed, an atom other than H is over 2 Å from its place, or the slab has gained or lost an atom, it's then relaxed with its back held, which is a sudden quench.", "surface": "The slab was cut from a glass that the learned potential PET-MAD-S 1.6 quenched from the melt, and that r²SCAN+rVV10 relaxed to zero stress. Its lower part is held, and carries three split water molecules. That potential placed the water, and annealed the slab, and r²SCAN+rVV10 then chose among several forms. This is one patch of 1.2 nm² of one glass, whose sites differ from each other and from other patches'. For this impact it was repeated sideways, to 2 times the area. The cell is Ga₂₄In₂₄Zn₂₄O₁₀₂H₁₂, over 233 Å², and 11.4 Å thick. Here only 40 atoms count as its back, and the rest are free.", "known_errors": "This is one trajectory, and no yield or mean. The first collision changes smoothly with the aim and the energy, but what leaves and what damage stays can change wholly with a shift of a few tenths of an Å, as a real surface's vibrations would bring. The surface is undamaged, where one under a plasma is soon disordered. The electrons stay in their ground state, so an ion's neutralisation energy and any heating of the electrons are left out. Along the part of its path that lies no more than 1 Å outside the slab, Lindhard and Scharff's formula puts the projectile's loss to them at 0.2 eV (4% of its energy), which is only a rough guide for so slow an atom. A real atom needs spin–orbit coupling to change its total spin, and so may well keep it through a collision in which this one loses it. The usual cells' sizes and frictions were tested with the learned potential NEP89 and a ZBL repulsion, on 780 impacts of Ar at 25 to 75 eV on 13 surfaces, against cells of about 800 to 1,500 atoms, which for the amorphous ones were wider but no deeper. The projectile's fate was the same in 97%, and the energy that it kept differed by a mean 0.4% of the impact's. Where either cell lost an atom off its top, both lost as many in about 70%. The counts of broken bonds differed by 28% of their mean. This sort of impact hasn't been checked against measurements.", "depths": "Depths count down from the host's top, which is the highest atom of its own elements in the slab at rest, outside any loose molecule, and are negative above that. Bonds are judged by distance.", "first_atoms_near_the_line_of_flight_in_r²SCAN": [{"atom": "O", "depth_Å": 0.0, "off_the_line_by_Å": 1.69, "bonded_to": "1 Ga and 1 In", "its_shortest_bond_Å": 1.78, "Bader_charge_e": -1.15}, {"atom": "In", "depth_Å": 1.18, "off_the_line_by_Å": 0.1, "bonded_to": "4 O", "its_shortest_bond_Å": 1.98, "Bader_charge_e": 1.8}, {"atom": "O", "depth_Å": 0.99, "off_the_line_by_Å": 1.87, "bonded_to": "1 Ga and 1 In", "its_shortest_bond_Å": 1.78, "Bader_charge_e": -1.18}, {"atom": "O", "depth_Å": 2.4, "off_the_line_by_Å": 1.75, "bonded_to": "2 In and 1 Zn", "its_shortest_bond_Å": 1.85, "Bader_charge_e": -1.24}], "outcome_in_r²SCAN": "The O is reflected, and keeps 1.83 eV (36.6% of its energy). Nothing else leaves within 148 fs. No bond is left broken or new.", "the_trajectory_in_r²SCAN": {"fs": 148, "steps": 81, "the_projectile's_greatest_depth_Å": -0.38, "its_closest_approaches_Å": {"In": 1.59, "O": 1.85}, "falls_to_a_lower_electronic_state": ["0.32 eV at 47 fs, of which 0.32 went back into motion"], "what_came_clear": [{"what": "O", "through": "the top", "clear_after_fs": 75, "kinetic_energy_far_away_eV": 1.83, "degrees_from_the_normal": 7, "turned_by_degrees": 173, "cost_of_the_rest_of_its_way_when_taken_out_eV": 0.07}], "greatest_kinetic_energy_of_one_of_the_slab's_atoms_eV": {"O": {"in_the_trajectory": 1.26, "from_a_head-on_collision_of_two_free_atoms": 5.0}, "In": {"in_the_trajectory": 1.78, "from_a_head-on_collision_of_two_free_atoms": 2.15}, "Ga": {"in_the_trajectory": 0.17, "from_a_head-on_collision_of_two_free_atoms": 3.04}, "Zn": {"in_the_trajectory": 0.09, "from_a_head-on_collision_of_two_free_atoms": 3.16}}, "where_the_energy_is_at_the_end_eV": {"the_motion_of_all_that_left": 1.83, "the_motion_of_all_that_stayed": 1.39, "potential_energy": 1.63, "taken_up_by_friction": 0.02, "lost_in_changes_of_electronic_state": 0.16, "lost_by_the_total's_error": -0.03}, "some_steps": {"columns": ["fs", "the projectile's depth, Å", "its kinetic energy, eV", "its nearest atom, Å", "the slab's kinetic energy, eV", "the potential energy, eV"], "rows": [[1.2, -2.56, 5.09, "O 3.07", 0.0, -0.08], [9.2, -1.93, 5.21, "O 2.56", 0.0, -0.22], [17.0, -1.3, 5.35, "O 2.13", 0.01, -0.37], [24.9, -0.69, 4.17, "In 1.86", 0.1, 0.73], [31.1, -0.38, 0.2, "In 1.59", 0.69, 4.0], [40.0, -0.67, 2.41, "In 2.01", 2.11, 0.33], [51.6, -1.28, 2.27, "O 2.40", 1.38, 1.23], [63.6, -1.88, 2.0, "O 2.81", 1.37, 1.52], [104.1, null, null, null, 1.55, 1.48], [145.1, null, null, null, 1.21, 1.8]]}}, "the_hardest_collision": {"about": "The step with the greatest force on the projectile, before anything had left. Its potential energy counts from the slab at rest and the projectile far away, and is a single point in each method on r²SCAN's structures.", "fs": 31.1, "depth_Å": -0.38, "nearest_atom": "In", "distance_Å": 1.59, "r²SCAN_force_eV_per_Å": 23.6, "the_projectile's_kinetic_energy_eV": 0.2, "potential_energy_eV": {"r²SCAN": 4.0, "r²SCAN+rVV10": 3.93, "PBEsol": 3.27, "RPBE": 4.25}, "the_methods'_spread": "0.98 eV, which is 20% of the impact's energy"}, "tests": [{"test": "The whole impact again in r²SCAN, with time steps half as long", "outcome": "The O is reflected, and keeps 1.79 eV (35.8% of its energy). Nothing else leaves within 148 fs. No bond is left broken or new.", "the_projectile's_greatest_depth_Å": -0.38, "the_fastest_recoil_eV": 1.77}], "starting_structure": {"about": "36 atoms at and beneath the first contact, relaxed in r²SCAN. All places are in Cartesian Å, with x and y from the aim, and z from the host's top. The line of flight crosses x = y = 0 at z = -1.18.", "cell": [[-10.511, 10.751, 0.0], [-11.147, -10.751, 0.0], [0.0, 0.0, 25.4]], "r²SCAN_gap_on_these_k-points_eV": 2.0, "atoms": ["O -1.50 0.78 0.00", "O -2.44 3.76 -0.95", "O 1.87 0.12 -0.99", "In -0.09 -0.03 -1.18", "Ga -2.11 1.94 -1.21", "Ga -4.30 3.71 -1.34", "O -4.01 1.84 -1.58", "Zn -1.23 4.95 -1.62", "O 0.15 -5.13 -1.79", "O 0.47 5.62 -1.79", "O -3.46 -1.15 -2.03", "Zn -3.85 -2.99 -2.03", "O -0.68 -1.61 -2.40", "Ga -4.58 0.28 -2.41", "Zn -0.43 -3.44 -2.44", "O 4.51 -0.21 -2.57", "Ga 2.65 0.15 -2.59", "O -0.84 1.59 -2.60", "O -2.51 -4.27 -2.61", "Zn 1.52 -5.41 -3.12", "O 2.31 -1.43 -3.59", "In 4.35 -1.93 -3.80", "In -2.19 -1.06 -3.81", "O 2.20 1.46 -3.82", "O -3.83 0.30 -4.15", "O 0.50 -3.59 -4.20", "In 0.30 2.25 -4.23", "O 1.17 4.19 -4.57", "Ga 0.88 -1.83 -4.69", "O -2.85 -2.80 -4.96", "O -0.53 -0.60 -5.02", "Zn 3.63 1.45 -5.13", "O -2.43 2.41 -5.27", "O 0.16 2.05 -6.28", "O 1.62 -2.13 -6.38", "In -1.46 0.74 -6.59"]}, "run_times": ["r²SCAN relaxation in VASP, 2 runs (186 atoms): 4,363 to 9,011 s each on 32 vCPUs (AMD EPYC).", "single points of a free atom or molecule in VASP, in several spin states (r²SCAN) (1 atoms): 85 s on 16 vCPUs (AMD EPYC).", "a leg of a r²SCAN trajectory in VASP, 19 runs (187 atoms): 5,255 to 23,881 s each on 32 vCPUs (AMD EPYC, Intel Xeon).", "single points in VASP (r²SCAN, r²SCAN+rVV10, PBEsol, RPBE), 2 runs (186 to 187 atoms): 1,738 to 2,664 s each on 32 vCPUs (AMD EPYC).", "single points of a free atom or molecule in VASP, in several spin states (r²SCAN, r²SCAN+rVV10, PBEsol, RPBE) (1 atoms): 234 s on 16 vCPUs (AMD EPYC).", "r²SCAN single point in VASP, with Bader's charges by critic2 (186 atoms): 1,355 s on 32 vCPUs (AMD EPYC)."]}